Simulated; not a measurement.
{"material": "amorphous Ge₈Sb₂Te₁₁", "nominal_atomic_percent": {"Ge": 38.1, "Sb": 9.52, "Te": 52.38}, "how_its_cells_were_made": "A learned potential (a NEP) cooled 6 melts of about 102 atoms (starting temperature 1200 K) at 0.7 to 6.3 K/ps, under 0.3 GPa, and another, PET-MAD, annealed them. VASP, in r²SCAN+rVV10 without spin, then relaxed each glass's atoms and volume at 0 K. The melts were cooled under a load, which was chosen to bring six trial glasses near their measured densities. So fast a quench leaves more disorder than a real glass has, and the composition may really crystallise or unmix.", "cell": "Number 4 of 6. One cell's values scatter about the glass's.", "atoms_in_the_cell": {"Ge": 39, "Sb": 10, "Te": 54}, "structure": {"method": "A learned potential's quench, last relaxed in r²SCAN+rVV10 by our DFT code.", "cubic_cell_side_angstrom": 14.892, "positions_angstrom": {"Ge": [[7.4, 12.45, 1.75], [4.0, 1.08, 6.63], [6.16, 8.89, 8.24], [8.95, 0.98, 14.61], [1.65, 9.94, 10.91], [12.04, 4.28, 9.04], [3.35, 3.39, 5.54], [12.35, 6.34, 1.35], [8.65, 5.65, 0.1], [7.9, 7.52, 11.11], [4.69, 4.81, 13.85], [7.48, 11.68, 10.3], [6.85, 4.04, 10.77], [1.24, 1.28, 9.69], [1.73, 13.39, 6.76], [1.33, 7.55, 7.85], [5.4, 6.38, 3.37], [14.59, 0.78, 4.87], [11.14, 1.95, 5.81], [11.47, 8.05, 10.62], [4.83, 9.66, 3.11], [12.89, 8.38, 4.49], [11.15, 12.71, 11.54], [14.6, 7.62, 0.96], [2.24, 4.59, 3.66], [7.7, 13.96, 13.41], [8.7, 0.21, 9.55], [0.32, 8.08, 5.43], [13.36, 12.12, 4.87], [9.88, 7.76, 6.9], [0.54, 6.14, 11.89], [4.63, 5.5, 7.96], [7.62, 1.5, 7.67], [9.62, 3.83, 9.91], [1.19, 2.34, 13.52], [14.36, 10.11, 12.14], [1.13, 13.74, 13.14], [11.07, 11.83, 0.21], [9.8, 3.71, 13.81]], "Sb": [[13.28, 2.54, 7.28], [14.22, 4.76, 5.71], [2.79, 10.99, 6.57], [8.93, 8.5, 2.77], [3.08, 7.56, 10.9], [4.24, 10.5, 13.92], [13.53, 1.83, 12.63], [10.94, 14.59, 2.93], [4.77, 1.18, 1.13], [7.75, 11.56, 5.64]], "Te": [[2.78, 8.07, 13.69], [0.74, 10.34, 8.41], [1.31, 4.88, 14.13], [9.93, 11.57, 2.74], [6.75, 9.41, 1.19], [5.61, 2.47, 8.96], [4.15, 4.37, 1.94], [1.66, 7.17, 3.3], [13.98, 13.91, 2.89], [10.42, 1.46, 11.01], [11.35, 14.6, 14.78], [6.59, 14.31, 11.0], [12.63, 6.79, 8.44], [2.88, 1.35, 11.82], [10.35, 7.74, 0.18], [3.04, 14.25, 8.82], [12.16, 3.98, 0.15], [9.16, 3.38, 6.74], [0.91, 10.6, 4.51], [5.71, 4.66, 5.59], [2.91, 12.08, 11.8], [4.17, 4.76, 11.22], [9.75, 12.72, 9.12], [7.48, 8.72, 5.44], [9.04, 11.59, 13.18], [7.26, 6.02, 8.94], [6.67, 6.64, 13.56], [5.33, 13.51, 14.62], [10.56, 14.32, 5.89], [10.17, 5.68, 11.86], [5.6, 12.25, 3.88], [11.47, 9.82, 6.15], [11.61, 6.16, 3.96], [3.89, 7.91, 6.9], [14.36, 11.73, 14.12], [1.87, 1.23, 0.86], [14.17, 3.94, 10.75], [8.02, 0.35, 2.17], [6.45, 0.16, 5.79], [5.5, 9.2, 10.88], [2.84, 10.65, 1.44], [14.85, 3.33, 3.28], [13.49, 7.74, 12.97], [2.38, 14.86, 4.66], [7.96, 5.58, 2.7], [6.09, 2.49, 13.9], [14.06, 13.6, 7.06], [1.76, 4.44, 7.43], [13.32, 9.65, 2.22], [12.53, 10.67, 10.3], [11.4, 2.53, 3.3], [6.0, 11.67, 7.96], [14.32, 14.45, 11.02], [9.26, 9.2, 9.16]]}}, "density": {"method": "The volume that VASP's r²SCAN+rVV10 gave after the learned potential's quench.", "known_error": "It was about 4% under the measured density in 32 chalcogenide glasses and films.", "g_per_cm3": 5.5}, "thermal_conductivity": {"method": "Calculated by the harmonic theory of Allen and Feldman, in r²SCAN+rVV10 without spin, by our plane-wave PAW DFT code. That relaxed the cell's atoms again at its volume, to 0.003 eV/Å, and found its force constants by perturbation theory, at 300 eV and Γ. They were interpolated to 4×4×4 wavevectors. The long-ranged forces of the Born charges are left out in this cell, where the filled and empty levels at that k-point, which may be a defect's, lie within 0.5 eV, and the levels there are smeared by 0.05 eV. A mode's diffusivity sums its couplings to the others by the heat flux, and we gave that sum's delta function a Gaussian's standard deviation of 0.29 meV, which is four spacings of the lower half of the modes. The modes have Bose–Einstein statistics, and the structure is frozen at every temperature. Anharmonicity, the long free paths of sound waves, any electrons' heat and a film's interfaces are left out.", "known_error": "It usually reads low, and it failed its check on changes. For about 35 chalcogenide glasses and films at room temperature, it gave a median of about 0.75 of the measured value, and 0.6 to 1.15 for eight in ten. Most bulk selenides read about 0.7, as did Ge₂Sb₂Te₅, the best-measured film, while one laboratory's films and two Te-rich glasses mostly read high. It followed the changes among bulk Ge–Ga–Se glasses, but among like tellurides it did worse than assuming none. Other temperatures are unchecked, and many such glasses soften or crystallise below 600 K.", "at_300_k_w_per_m_k": 0.16, "along_x_y_and_z_at_300_k_w_per_m_k": [0.158, 0.162, 0.16], "by_temperature_w_per_m_k": {"100 K": 0.149, "150 K": 0.156, "200 K": 0.158, "250 K": 0.159, "300 K": 0.16, "400 K": 0.161, "500 K": 0.161, "600 K": 0.161}}, "notes_on_the_results": {"remarks": ["3 of the 6 melts showed Bragg peaks at first, and ended amorphous only when cooled again, faster."]}, "run_times": ["r²SCAN+rVV10 relaxation, perturbation theory and Allen–Feldman sums in our DFT code (103 atoms): 2,848 s on 16 vCPUs (AMD EPYC)."]}